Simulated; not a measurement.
{"formula": "Ti3CoNi2", "space_group": "P4/mmm", "property": "electric field gradients and quadrupole couplings", "method": {"name": "r²SCAN", "program": "our DFT code", "known_error": "In our tests on 74 crystals, none a known magnet or with a U, 83 quadrupole couplings lay typically 10% from the measured ones, but small ones can be far off, and in four salts with nearly degenerate d orbitals Fe's Mössbauer splittings were mostly 1.6 to 3 times too large."}, "notes": ["The gradients are for atoms at rest. Vzz is the tensor's principal value of largest size. A coupling is the size of eQVzz/h, for the isotope's tabulated quadrupole moment Q (Stone, IAEA, INDC(NDS)-0833, 2021). A site's number counts its element's sites in the structure's order.", "The gradient at Ni is less sure than the known error says. In our repeats of gradients over 0.3 × 10²¹ V/m² that passed our other checks, our DFT code's and VASP's sizes differed by over a quarter at 17 of 48 sites of Ni and 12 of 44 of Ir, against 4% of all others.", "The gradients are those of the magnetic state, whose order, uneven filling of the orbitals or slight distortion can give a site a gradient or an asymmetry that the structure's symmetry forbids. Where it makes a site's atoms differ, the largest is given. An NQR line leaves out the hyperfine field of that order, which would split it.", "The remaining notes are on the crystal's structure and ground state.", "r²SCAN puts the magnetic metals Cr, Fe and Co too low in energy beside many of their compounds, so one that has been made can seem unstable, most of all where that element is among its competing phases.", "r²SCAN can give a metal moments that are too large, or that the real one lacks, and can choose the wrong order."], "caution": "Some of these results are doubtful; see the notes after them.", "values": {"sites": {"Ti1": {"Vzz_1e21_V_per_m2": 0.1, "asymmetry": 0.0, "isotope": "49Ti", "quadrupole_coupling_size_MHz": 0.582, "highest_NQR_line_MHz": 0.125}, "Ti2": {"Vzz_1e21_V_per_m2": 0.46, "asymmetry": 0.0, "isotope": "49Ti", "quadrupole_coupling_size_MHz": 2.77, "highest_NQR_line_MHz": 0.594}, "Co": {"Vzz_1e21_V_per_m2": -0.27, "asymmetry": 0.0, "Vzz_axis": "along c", "isotope": "59Co", "quadrupole_coupling_size_MHz": 2.73, "highest_NQR_line_MHz": 0.584}, "Ni": {"Vzz_1e21_V_per_m2": -0.62, "asymmetry": 0.0, "isotope": "61Ni", "quadrupole_coupling_size_MHz": 2.43, "highest_NQR_line_MHz": 1.22}}}, "structure": {"cell": {"a": 2.955, "c": 9.209}, "sites": [["Ti", "1a", 0, 0, 0], ["Ti", "2g", 0, 0, 0.3357], ["Co", "1d", 0.5, 0.5, 0.5], ["Ni", "2h", 0.5, 0.5, 0.1824]], "relaxed_in": "r²SCAN", "starting_structure": "a calculated one from the Alexandria database"}, "ground_state": {"method": "r²SCAN", "program": "our DFT code", "energy_above_hull_meV_per_atom": 47, "magnetic_order": "ferrimagnetic"}, "notes_on_the_results": {"notes": ["At Co, a coarser mesh of k-points changes the gradient by 7%.", "By Löwdin's projections, Co's d orbitals hold 7.79 electrons, and dxy + dx²−y² − (dxz + dyz)/2 − dz² is −0.01, with z along the axis of Vzz. These counts move charge from anions to cations, so they compare only between sites with like neighbours, and to about 0.03 electron. A positive imbalance makes Vzz more positive, but uneven p orbitals, which aren't counted, often outweigh it.", "At Ti1, Ti2 and Ni, a coarser mesh of k-points may change the gradient by up to a quarter, or by 0.04 × 10²¹ V/m² where it is small."]}, "run_times": {"this_property": ["Our DFT code, r²SCAN single point with electric field gradients, 2 runs (6 atoms, spin-polarised): 35 s (2,250 k-points) and 58 s (4,704 k-points) on 16 vCPUs (Intel Xeon).", "Our DFT code, r²SCAN single point (6 atoms, 1,152 k-points, spin-polarised): 61 s on 4 vCPUs (Intel Xeon).", "Together these used 29 vCPU-minutes."]}}